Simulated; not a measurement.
{"formula": "YCrF6", "space_group": "C2/m", "property": "one free layer's structure and bands, and the energy to peel it off the crystal", "method": {"name": "r²SCAN+U+rVV10 (U = 1 eV on Cr), with HSE06 for the gap that is marked so", "program": "dft", "known_error": "Layers with moments or a Hubbard U are all but untested against measurement, and in our tests of r²SCAN+rVV10 on others its exfoliation energies lay within the wide scatter of measurements for three crystals and 35% under the one measurement for a fourth, the gaps of 11 monolayers were on average a fifth narrower than tunnelling spectra give on a substrate (which itself narrows them), and the ionisation energies of three dichalcogenides were within 0.15 eV of the usual values on a substrate, so that with the narrow gaps their affinities came out 0.4 to 0.6 eV too large, while wide-gap BN's ionisation energy was 1.5 eV too small. Those tests were all without HSE06."}, "notes": ["Here k is in the reciprocal vectors of the layer's cell.", "The layer's gap and levels depend on the Hubbard U, and on the program: in our tests on three such layers, two programs' gaps differed by 0.03 to 0.5 eV.", "The layer's values leave out spin–orbit coupling.", "The free layer keeps the order of spins that it has within the crystal, and no other was tried.", "The shortest contact between the crystal's layers is F–F.", "The layer was relaxed with about 14 Å of vacuum between its images, keeping its symmetry, and wasn't tested for distortions or unstable vibrations. Its cell is converged to about 0.3% by its stress, with any steps made between relaxations in fixed cells.", "The space group and the ground state are the bulk crystal's, as are the sizes of the errors in the later notes, though their warnings about the method hold for the layer too.", "The remaining notes are on the crystal's structure and ground state.", "In our tests on five chlorides and bromides, the gap in r²SCAN with a U was up to 1.5 eV too narrow. We have tested no fluoride, whose gap may be several eV too narrow.", "r²SCAN+U+rVV10 can choose the wrong magnetic order, or give one to a crystal that really has none."], "caution": "Some of these results are doubtful; see the notes after them.", "values": {"exfoliation_energy_meV_per_Å2": 24.7, "exfoliation_energy_meV_per_atom": 80, "exfoliation_energy_without_relaxing_the_layer_meV_per_Å2": 30.2, "layer_band_gap_eV": 4.01, "layer_gap_is_direct": null, "layer_least_direct_gap_within_one_spin_eV": 4.02, "layer_least_direct_gap_at": "Γ", "layer_band_gap_hse06_eV": 5.77, "layer_ionisation_energy_eV": 7.94, "layer_electron_affinity_eV": 3.93, "layer_magnetic_order": "ferromagnetic", "layer_net_moment_μB_per_formula_unit": 3.0, "layer_thickness_between_outermost_nuclei_Å": 2.54, "layer_strain_when_freed_percent": {"least": -2.6, "greatest": 3.4}, "layer_spacing_in_the_crystal_Å": 3.89, "shortest_contact_between_layers_Å": 2.68}, "structure": {"free_layer": {"layer_group_in_its_standard_setting": "cmmm", "cell": {"a": 5.194, "b": 5.194, "gamma": 103.0}, "columns": ["element", "x", "y", "height_Å", "moment_within_its_sphere_μB"], "atoms": [["Y", 0.0, 0.0, 0.0, 0.0], ["Cr", 0.5, 0.5, 0.0, 2.4], ["F", 0.2773, 0.2773, -1.268, 0.01], ["F", 0.7227, 0.7227, -1.268, 0.01], ["F", 0.2653, 0.7347, 0.0, 0.01], ["F", 0.7347, 0.2653, 0.0, 0.01], ["F", 0.2773, 0.2773, 1.268, 0.01], ["F", 0.7227, 0.7227, 1.268, 0.01]], "relaxed_in": "r²SCAN+U+rVV10 (U = 1 eV on Cr)"}, "bulk_crystal": {"cell": {"a": 5.296, "b": 7.788, "c": 5.03, "beta": 101.4}, "sites": [["Y", "2a", 0, 0, 0], ["Cr", "2d", 0, 0.5, 0.5], ["F", "4i", 0.2262, 0, 0.6901], ["F", "8j", 0.1884, 0.3395, 0.755]], "relaxed_in": "r²SCAN+U+rVV10 (U = 1 eV on Cr)", "starting_structure": "a calculated one from the Alexandria database"}}, "ground_state": {"method": "r²SCAN+U+rVV10", "program": "dft", "energy_above_hull_meV_per_atom": 117, "magnetic_order": "ferromagnetic", "kind_of_order_is_decided_in_this_method": false}, "notes_on_the_results": {"notes": ["The layer's gap comes out indirect, with its valence top at k = (0.5, −0.5) and its conduction bottom at Γ, but by under 0.1 eV, too little for the method to settle.", "In HSE06, by the DFT code, at the same positions and without spin–orbit coupling, the layer's gap is 5.77 eV. The crystal's gap in HSE06 is 5.79 eV.", "The remaining notes are on the crystal's structure and ground state.", "Another structure of this formula, one from OQMD in space group Fm-3m, lies 33 meV per atom below the crystal.", "The magnetic order is undecided, since the lowest states are too close to rank with confidence.", "The gap depends on the order: in r²SCAN+U+rVV10 and on the same k-points, another state, with opposed spins and no net moment, has a gap that is 0.19 eV wider."]}, "run_times": {"this_property": ["r²SCAN+U+rVV10 single point, 7 runs (8 atoms, spin-polarised): from 11 s (25 k-points, cell with vacuum) to 17 s (175 k-points) on 4 vCPUs (AMD EPYC), summing to 1.7 min.", "r²SCAN+U+rVV10 single point, 2 runs (8 atoms, 175 k-points, spin-polarised): 6 to 7 s each on 16 vCPUs (AMD EPYC).", "r²SCAN+U+rVV10 relaxation in a fixed cell, 6 runs (8 atoms, 25 k-points, spin-polarised, cell with vacuum): from 6 s (3 steps) to 13 s (4 steps) on 16 vCPUs, summing to 58 s.", "r²SCAN+U+rVV10 single point with band energies (8 atoms, 25 k-points, bands at 40 k-points, spin-polarised, cell with vacuum): 10 s on 16 vCPUs (AMD EPYC).", "r²SCAN+U+rVV10 single point with band energies (8 atoms, 25 k-points, bands at 14 k-points, spin-polarised, cell with vacuum): 19 s on 4 vCPUs (AMD EPYC).", "HSE06 single point with band energies, 2 runs (8 atoms, spin-polarised): 14 s (16 k-points, bands at 3 k-points, cell with vacuum) and 15 s (63 k-points, bands at 5 k-points) on 16 vCPUs (AMD EPYC).", "Together these used 37 vCPU-minutes."]}}